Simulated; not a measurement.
{"formula": "Sm(HSeO3)(SeO3)·2H2O", "space_group": "P2_12_12_1", "property": "band gap", "method": {"name": "HSE06, without phonons or spin–orbit coupling", "program": "our DFT code", "known_error": "In our tests on crystals other than halides to which it gave 4 to 6 eV, HSE06 missed 14 measured band gaps by 0.4 eV on average, nearly always too narrow, and 28 edges of absorption by as much, either way."}, "notes": ["HSE06's band edges were sought on its k-mesh, at points where the ground state's bands lie at or near their edges, and where its own levels pointed to a narrower gap. So a place that symmetry doesn't fix is usually taken from those bands, and is only rough.", "Real 4f levels can lie within the gap, and absorb light below it.", "Coordinates of k are in the reciprocal axes of the conventional cell.", "The remaining notes are on the crystal's structure and ground state.", "Sm is calculated as trivalent, with its 4f electrons held in the core, so their moment and levels are left out. Its PAW file is pslibrary's, regenerated with an added f projector that was set by agreement with VASP.", "Sm's empty 4f level may really lie below the conduction band, and narrow the gap."], "caution": "The crystal's structure or ground state is in some doubt; see the notes after the results.", "values": {"band_gap_eV": 6.0, "gap_type": "indirect", "valence_top_at": "Γ", "conduction_bottom_at": "zone-boundary point k = (0, 0.5, 0.5)", "least_direct_gap_eV": 6.04, "least_direct_gap_at": "near k = (0, 0.39, 0.08)"}, "structure": {"cell": {"a": 6.717, "b": 6.994, "c": 16.062}, "sites": [["Sm", "4a", 0.124, 0.1637, 0.2184], ["H", "4a", -0.0469, 0.7154, 0.611], ["H", "4a", -0.0114, 0.9022, 0.9507], ["H", "4a", 0.0506, 0.473, 0.087], ["H", "4a", 0.1106, 0.2857, 0.0357], ["H", "4a", 0.2159, 0.0785, 0.9137], ["Se", "4a", 0.136, 0.368, 0.4237], ["Se", "4a", 0.1562, 0.3262, 0.7254], ["O", "4a", 0.0282, 0.8417, 0.7034], ["O", "4a", 0.0773, 0.9703, 0.1052], ["O", "4a", 0.0567, 0.2824, 0.5226], ["O", "4a", 0.1285, 0.355, 0.0882], ["O", "4a", 0.0972, 0.1398, 0.9358], ["O", "4a", 0.1321, 0.1568, 0.3719], ["O", "4a", 0.1918, 0.4883, 0.254], ["O", "4a", 0.1924, 0.8434, 0.2688]], "relaxed_in": "r²SCAN+rVV10", "starting_structure": "a measured one from the Crystallography Open Database"}, "ground_state": {"method": "r²SCAN+rVV10", "program": "our DFT code", "energy_above_hull_meV_per_atom": 6, "band_gap_eV": 4.92, "magnetic_order_without_4f_moments": "none"}, "notes_on_the_results": {"notes": ["The remaining notes are on the crystal's structure and ground state.", "The crystal's relaxation moved far from the starting structure.", "Started from a learned potential's guess instead, DFT relaxes the crystal into another form, with space group P2_12_12_1 and 11.63 Å³ per atom, which is 16 meV per atom lower, and which the energy above the hull doesn't count."]}, "run_times": {"this_property": ["Our DFT code, HSE06 single point with band energies (64 atoms, 8 k-points, bands at 5 k-points): 4.7 min on 32 vCPUs (AMD EPYC)."]}}